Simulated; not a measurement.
{"formula": "Rb5Li6B11O22", "space_group": "C2", "property": "the gap and the moments in a hybrid functional", "method": {"name": "a hybrid functional, starting from the crystal as relaxed in r²SCAN", "program": "dft", "settings": {"hybrid": "B3LYP"}, "run_in": "B3LYP", "as_run": ["The DFT code calculated the crystal as relaxed in r²SCAN, with no atom moved, in B3LYP, which has 20% exact exchange at every range, with parameters fitted to molecules."], "in_general": "Bands and any moments are made self-consistent in the hybrid from the ground state's magnetic order, with atoms held and without spin–orbit coupling. The less a crystal screens, the more exact exchange it needs. In our tests against 125 nonmagnetic solids' measured gaps, HSE06 was mostly nearer where PBE0 gave under 5 eV, which averaged 0.5 too wide. PBE0 was nearer above. Beyond 6.5 eV both fell short. The DFT code gives the levels and the moments, and our own scripts find the band edges among them."}, "notes": ["The DFT code calculated the crystal as relaxed in r²SCAN, with no atom moved, in B3LYP, which has 20% exact exchange at every range, with parameters fitted to molecules."], "values": {"band_gap_by_B3LYP_in_eV": 6.39}, "structure": {"cell": {"a": 11.636, "b": 7.111, "c": 13.756, "beta": 106.98}, "sites": [["Rb", "2a", 0, 0, 0], ["Rb", "4c", 0.1795, 0.145, 0.7873], ["Rb", "4c", 0.2019, 0.3383, 0.4112], ["Li", "4c", 0.0805, 0.5249, 0.5946], ["Li", "4c", 0.2084, 0.3115, 0.046], ["Li", "4c", 0.2254, 0.6758, 0.7678], ["B", "2b", 0, 0.1488, 0.5], ["B", "4c", 0.0053, 0.8547, 0.4093], ["B", "4c", 0.0127, 0.7161, 0.7654], ["B", "4c", 0.0485, 0.4173, 0.164], ["B", "4c", 0.1457, 0.5602, 0.9257], ["B", "4c", 0.1572, 0.9091, 0.3162], ["O", "2b", 0, 0.3376, 0.5], ["O", "2b", 0, 0.7477, 0.5], ["O", "4c", 0.0462, 0.0453, 0.5892], ["O", "4c", 0.0517, 0.5333, 0.2454], ["O", "4c", 0.0629, 0.4119, 0.9144], ["O", "4c", 0.0633, 0.75, 0.6813], ["O", "4c", 0.07, 0.8637, 0.2253], ["O", "4c", 0.1181, 0.7105, 0.8587], ["O", "4c", 0.1305, 0.8771, 0.4067], ["O", "4c", 0.1408, 0.3125, 0.1587], ["O", "4c", 0.2362, 0.4805, 0.6831], ["O", "4c", 0.2504, 0.0558, 0.0012]], "relaxed_in": "r²SCAN", "starting_structure": "a measured one from the Crystallography Open Database"}, "notes_on_the_results": {"notes": ["Band gap (B3LYP): 6.39 eV, indirect, from a point near k = (0, 0.67, 0) to Γ. The least direct gap is 6.54 eV, at Γ. r²SCAN's own gap is 4.99 eV, and its least direct gap is 5.13 eV. Here k is in the reciprocal axes of the conventional cell."]}, "run_times": {"this_calculation": ["B3LYP single point with band energies (44 atoms, 15 k-points, bands at 6 k-points): 97 s on 16 vCPUs (AMD EPYC)."]}}